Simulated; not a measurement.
{"fragment": "SiH3Cl", "formula": "SiH3Cl", "covered_by": "Br*, 12 in the cell, or 7.9 a nm²", "face": "TaSi₂(10-12)", "about": "Part of a network of reactions for the thermal atomic layer deposition of TaSi2 on itself. The slab was cut from the crystal at rev-vdW-DF2's lattice (a = 4.800, c = 6.586 Å), and is 7.6 Å thick, with its lowest 52% of atoms held and Si outermost. In rev-vdW-DF2 it had the lowest surface energy of 24 endings of 6 low-index faces that aren't polar, each in its smallest cell, at chemical potentials midway between those of the film's equilibria with its two neighbouring solids. In rev-vdW-DF2's tests of this slab with Cl, CO and an adatom, a finer k-mesh than the energies' moved an energy of adsorption by up to 0.009 eV (0.6%), a wider cell (where the site was the same) by 0.01 eV (0.7%), and more held layers by 0.06 eV (3.8%), where the percentages are of those energies' mean size.", "method": "Plane-wave PAW DFT in our DFT code. rev-vdW-DF2 made the structures and vibrations, from starts that learned potentials proposed, and r²SCAN+rVV10, optB88-vdW and RPBE are single points on those structures. optB88-vdW is close kin to rev-vdW-DF2, so their agreement shows little. RPBE has no dispersion, so it binds large fragments too weakly, to the slab and to each other. A star marks what is adsorbed. Energies are electronic, with no zero-point energy unless they say so. PET-MAD ran with D3 dispersion. The slab is Ta27Si60, with its lowest 45 atoms held, in a cell of 1.53 nm² by 27.5 Å, with a dipole correction. Its k-mesh is 2×2 shifted for structures and 3×3 shifted for energies, which are extrapolated from a Gaussian smearing of 0.2 eV. Each energy had a search for lower electronic states. rev-vdW-DF2's also tested for a magnet, and the other methods have spin only where it found one. In a bond or a structure the slab's atoms are marked (s) and the layer's (l), and z is from the slab's highest atom under the layer alone. Atoms count as bonded within 1.22 times the sum of their covalent radii plus 0.1 Å, and hollows of different stacking aren't told apart. Wavenumbers are with the slab held still, so by the reduced mass the stretch of a bond to one of its atoms is too low, by up to about half where that atom is much the lighter. The layer is held still too, so the stretch of a heavy atom's bond to one of its light atoms can be several times too low. The layer's copies are spectators, and whatever the equation names is added to them. Every structure has that same count, which stay whole on the slab but are arranged anew, and its energy is taken against the layer alone, as its own search arranged it, which needn't be the lowest way. What is added can squeeze the spectators into the rest of a small cell, which can cost more than on a wide face at this coverage. Only a metal atom that is added, bare or in a complex, may bond to spectators, and not if one of its ligands is their like. Any other bond to one counts as another species, and so as another step. Whether such a layer would form, or last at a process's temperature, isn't tested here.", "the_layer_alone_in_rev-vdW-DF2": {"copies_by_their_bonds": {"Br to 1 Si and 1 Ta": 6, "Br to 1 Si": 5, "Br to 1 Ta": 1}, "it_rebuilds_the_face": "It moves atoms of the slab by up to about 1.4 Å."}, "known_errors": ["Against 9 binding energies of H, O and small molecules on Ru, Rh and Ir, derived from measurements, the mean absolute error was 0.33 eV (29% of the mean size) in rev-vdW-DF2, 0.49 (43%) in r²SCAN+rVV10, 0.33 (29%) in optB88-vdW and 0.29 (25%) in RPBE. In rev-vdW-DF2, all of them were too strong. RPBE's error is mostly that of NH₃ and two alkanes, which it binds too weakly or not at all. In rev-vdW-DF2, 7 differences between them of over 0.2 eV (0.61 on average) were 25% off, and 100% had the right sign. So rev-vdW-DF2 missed our pass mark (0.2 eV and 25%, with differences under 50% off and 85% right in sign). Trends between faces are barely tested. No measured case had a halogen, a precursor or a large ligand, or was on Mo or a compound.", "That check is of clean faces. Among spectators only two values were checked, water's binding among O on Ru and CO's barrier to burning among O on Rh (with 0.44 of a layer, against the measured 0.5), and the mean absolute error was 0.18 eV (20% of the mean size) in rev-vdW-DF2, 0.33 (37%) in r²SCAN+rVV10, 0.18 (21%) in optB88-vdW and 0.27 (30%) in RPBE. These are too few for a pass.", "A lower arrangement may exist. A fragment that is no step's reactant has seldom had such a start.", "Of 161 random states and tops on covered faces, a search twice as long from another seed found one lower by over 0.1 eV for 29 (18%), by 1.12 eV at most, and only a higher one for 25. It found one for 1 of the 2 that had none.", "In 14 random cases with no spin in the narrower cells, VASP's r²SCAN+rVV10 gave the saddles' heights over their two ends within 0.008 eV of this program's on average (1.0% of their mean size), and 0.04 eV at worst."], "search": "The learned potential PET-MAD relaxed 112 starts, and then 80 changes to the lowest. The starts brought the free molecule down onto the layer or into a hole in it, or took its poses from the clean face, so a lower form may lie behind a barrier. Some were set aside, as one of the slab's atoms left its site (17 starts); it broke up (5 starts); two spectators came within bonding distance (2 starts); it bonded to a spectator (1 start); a spectator rose out of contact with the slab (1 start). Another learned potential relaxed the lowest again. DFT relaxed 5 of the proposed structures.", "reaction": "SiH3Cl(g) → SiH3Cl*", "its_energy_eV": {"covered": {"rev-vdW-DF2": -0.26, "r²SCAN+rVV10": -0.27, "optB88-vdW": -0.35, "RPBE": 0.11, "range": "0.46 eV, 186% of their mean size (0.09 eV without RPBE)", "signs": "differ, but only by RPBE's"}, "clean": {"rev-vdW-DF2": -0.96, "r²SCAN+rVV10": -1.03, "optB88-vdW": -0.81, "RPBE": -0.19}}, "rise_from_the_clean_face_eV": {"rev-vdW-DF2": 0.7, "r²SCAN+rVV10": 0.76, "optB88-vdW": 0.46, "RPBE": 0.3, "range": "0.46 eV, 83% of their mean size (0.30 eV without RPBE)", "signs": "agree"}, "in_rev-vdW-DF2": {"bonded": "it lies clear of the slab", "bonded_on_the_clean_face": "Si to 1 Si and 2 Ta; H to 1 Ta (×2)", "bonds_to_the_slab_Å": "none, and the nearest contact is 4.61 Å", "own_bonds_Å": {"Si1–H2": 1.49, "Si1–H3": 1.49, "Si1–H4": 1.49, "Si1–Cl5": 2.08}, "bader_charge_e": -0.0, "bader_charges_e": {"Si1": 2.69, "H2": -0.64, "H3": -0.64, "H4": -0.65, "Cl5": -0.76}, "work_function_eV": {"the_layer_alone": 5.26, "with_it": 5.09}, "wavenumbers_cm-1": "25 37 41 46 60 104 511 635 636 911 922 927 2182 2198 2201", "to_the_nearest_spectators_Å": ["H2–Br(l) 3.21", "Cl5–Br(l) 3.67", "Cl5–Br(l) 3.73"], "structure_Å": "Si1 0.00 0.00 5.14; H2 1.19 0.41 4.35; H3 -0.07 -1.48 5.28; H4 0.01 0.65 6.48; Cl5 -1.70 0.64 4.14; Br(l) 3.44 0.05 2.09; Br(l) -2.58 -1.70 1.45; Br(l) 0.43 2.06 1.43"}, "notes": ["SiH3Cl* is bound differently on the clean face (Si to 1 Si and 2 Ta; H to 1 Ta (×2)), so the two faces' values are of unlike states."], "doubts": ["Some of these results are doubtful; see the notes after them."], "notes_on_the_results": {"doubts": ["SiH3Cl*, with the layer, moves an atom of the slab by about 1.36 Å, so it doesn't simply lie on the face as that was cut.", "In rev-vdW-DF2 1 of 5 starts of SiH3Cl* didn't stay as they were. The lowest of those became SiH2Cl* + H*, 1.00 eV above the given state, which may be short-lived.", "On PET-MAD 7 of 40 starts of SiH3Cl* on the clean face broke up, so it may split as it lands. Its state is only the lowest that stayed whole."]}, "run_times": ["a search for a fragment's layers with the learned potential PET-MAD (109 atoms): 3,110 s on 16 vCPUs (AMD EPYC).", "anneals by molecular dynamics, and relaxations with a learned potential, and not DFT (99 atoms): 97 s on one shared H100.", "relaxations with a learned potential, and not DFT, 2 runs (99 to 104 atoms): 2 s each on one shared H100.", "rev-vdW-DF2 relaxation of a slab in our DFT code, 9 runs (99 to 104 atoms): 89 to 370 s each on 16 vCPUs (AMD EPYC).", "rev-vdW-DF2 single point on a slab in our DFT code, with a search for lower electronic states, 6 runs (99 to 104 atoms): 35 to 928 s each on 16 vCPUs (AMD EPYC, Intel Xeon).", "a search for a fragment's poses with the learned potential PET-MAD (92 atoms): 499 s on 16 vCPUs (AMD EPYC).", "a search for a fragment's poses among spectators with the learned potential PET-MAD (104 atoms): 1,011 s on 16 vCPUs (AMD EPYC).", "r²SCAN+rVV10 single point on a slab in our DFT code, with a search for lower electronic states, 4 runs (99 to 104 atoms): 214 to 790 s each on 16 vCPUs (AMD EPYC, Intel Xeon).", "optB88-vdW single point on a slab in our DFT code, with a search for lower electronic states, 4 runs (99 to 104 atoms): 64 to 145 s each on 16 vCPUs (AMD EPYC, Intel Xeon).", "RPBE single point on a slab in our DFT code, with a search for lower electronic states, 4 runs (99 to 104 atoms): 50 to 95 s each on 16 vCPUs (AMD EPYC, Intel Xeon).", "rev-vdW-DF2 force constants of an adsorbate by finite differences in our DFT code (104 atoms): 945 s on 16 vCPUs (Intel Xeon).", "rev-vdW-DF2 relaxation with a molecule's height held in our DFT code, with the learned potential PET-MAD choosing the steps, 2 runs (104 atoms): 149 to 308 s each on 16 vCPUs (AMD EPYC, Intel Xeon)."]}